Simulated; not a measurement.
{"property": "binding of a point defect to a dislocation", "host": "ZnO", "host_structure": "wurtzite", "dislocation": "threading mixed (a+c) dislocation", "burgers_vector": "1/3⟨11-23⟩, 6.13 Å long", "line": "[0001]", "glide_plane": "{1-100}", "form": "a bonding from a further search", "defect": "Mg in place of Zn", "series": ["Substitutes for Zn, and its vacancy, at the threading mixed (a+c) dislocation in ZnO, by defect", "Mg in place of Zn at the dislocations of ZnO, by dislocation"], "definition": "The defect's energy in the perfect crystal less that at its best place found at the core, each over the same cell without it, so that a positive value means attraction. The defect is defined by the atoms added and removed, and may take any shape. The main value has the Fermi level at the middle of each method's own gap, and on each side the charge that HSE06 makes stable there, among those found. The cores' own bands keep their filling.", "cell": "A periodic cell of 672 atoms, 10.4 Å long along the line, has two straight dislocations of opposite sign. Each lies 17 Å from the nearest other, and the cell was strained to cancel its mean stress, except along the line. One dislocation takes the defect.", "method": "Plane-wave PAW DFT in our DFT code, at 0 K, with no vibrations or spin–orbit coupling. Every run has a cutoff of 330 eV (the middle of its fade, and below the program's default for many elements) and Gaussian smearing of 0.01 eV. r²SCAN relaxed the structures, at its own lattice. The values in HSE06 and a dielectric-dependent r²SCAN hybrid (23.0% exact exchange, which is 1/ε∞ in r²SCAN) are single points on those. Each supercell's energy follows our DFT code's search for lower electronic states, magnetic ones included. The reference is a perfect supercell of 672 atoms with the same length along the line. Forces are under 0.02 eV/Å, at the k-point (¼, ¼, ¼). Charged cells have Kumagai and Oba's correction, with r²SCAN's static permittivity (a mean of 9.1), and the two cells are aligned by the potential at the atoms farthest from the cores. A charge counts only where our own test finds its carriers bound to the defect, and not spread through the cell or along a core. A carrier that only a hybrid's own relaxation would trap is missed.", "search": "At the core the learned potential PET-MAD made 65 relaxations, from unlike sites and from random leaps. At each charge of the main search another learned potential relaxed 45 starts. DFT relaxed 8 structures: the lowest of those and some sites picked for their strain or bonding, and at other charges its own lowest and some with a bond opened. The perfect crystal was searched likewise, with 3 in DFT.", "known_errors": "This kind of calculation missed its small check against measurements. In Si, r²SCAN binds neutral O 44% and neutral B 90% more strongly than measured, and neutral Au 53% more weakly, though measurements average over sites. A weaker check of sites, mostly against images of nitride alloys, passed with 9 of 10: in eight cases in GaN, AlN and diamond (four from one experiment) r²SCAN puts the solute on the observed side of the core, as its size alone would, and in GaN it picks the dislocation that gathers more Al, but not the one that gathers more Mg. Binding energies in other hosts, and the charge levels, are unchecked. In 15 repeats, a cell with 1.8 times the atoms changed r²SCAN's binding by 0.025 eV (3%) on average, and by up to 0.08 eV (20%) for a charged dopant in GaAs. In 5, a longer line changed it by 0.016 eV (1%) on average. In 29 random cases, two searches from different seeds, one twice as wide and neither with exchanges of atoms, gave main values within 0.05 eV in 25. For a vacancy and an interstitial in SiC they differed by 0.6 and 0.7 eV (19 and 66%). In 6 cases the energy at some charge differed by over 0.1 eV, so the other charges and the levels are less sure. On 67 bindings in 14 semiconductors, r²SCAN in VASP differed by 0.024 eV (2%) on average, and at most by 0.18 eV (43%), for Cu in InP. That leaves out five in which VASP ended in another spin state, and those in which it gave no value. In 58 tests of r²SCAN, PBEsol and RPBE on small cells, these settings gave forces within 0.5% of those at 600 eV with the default cores.", "charge": {"at_the_core": 0, "in_the_perfect_crystal": 0}, "binding_energy_eV": {"r²SCAN": 0.15, "HSE06": 0.15, "dielectric-dependent r²SCAN hybrid": 0.14}, "agreement": "All find attraction. They span 0.01 eV, or 7% of their mean size.", "by_charge": {"+2": {"r²SCAN at the core": "leaves holes in a band", "r²SCAN in the perfect crystal": "leaves holes in a band"}, "0": {"r²SCAN at the core": "5 O at 1.99–2.21 Å, 0.0 μB", "r²SCAN in the perfect crystal": "4 O at 1.96–1.97 Å, 0.0 μB", "binding_eV": {"r²SCAN": 0.15, "HSE06": 0.15}}, "−2": {"r²SCAN at the core": "leaves electrons in a band", "r²SCAN in the perfect crystal": "leaves electrons in a band"}}, "charge_levels": {"about": "Transitions between the charges that count, in eV above the perfect crystal's valence edge, so with no shallow, hydrogen-like ones. HSE06 has only the charges that r²SCAN makes stable, or nearly so, in or near its gap, at the core or in the crystal. The core's are given only within the window in which the clean core stays neutral, as judged by the clean array's bands and by opening or forming a bond to trap two carriers, with like trials of one. Here it's narrowed by a deeper trap, which separate runs found by relaxing a guest's charged form without the guest.", "r²SCAN": {"crystal's_gap": 1.26, "in_the_perfect_crystal": "none found", "window": [0.11, 1.19], "at_the_core": "none found", "binding_eV_with_the_Fermi_level_at_the_window's_ends": [0.15, 0.15]}, "HSE06": {"crystal's_gap": 2.54, "in_the_perfect_crystal": "none found", "window": [0.33, 2.45], "at_the_core": "none found", "binding_eV_with_the_Fermi_level_at_the_window's_ends": [0.15, 0.15]}}, "by_place": {"about": "r²SCAN's binding at each unlike place that it relaxed, with the charge 0 there and in the perfect crystal.", "columns": ["x from the core's middle (Å)", "y", "the clean site's volume (% over the crystal's)", "nearest atoms", "binding (eV)"], "rows": [[-0.4, 0.9, -8.4, "5 O at 1.99–2.21 Å", 0.15], [8.5, -10.0, 0.2, "4 O at 1.96–1.97 Å", 0.0, "between the dislocations"], [-3.7, 0.4, -1.4, "4 O at 1.97–1.99 Å", 0.0], [0.4, -5.0, 7.2, "4 O at 2.00–2.08 Å", -0.02], [0.4, 3.0, 5.8, "4 O at 1.93–2.26 Å", -0.18]]}, "structures_in_r²SCAN": {"about": "Of the main states. Atoms are given in Å from the guest, with z along the line, and at the core y normal to {1-100}. The crystal's nearest neighbours are 1.97 Å apart. A Löwdin charge depends on its basis, and suits only a comparison of the two places.", "clean_core": {"period_ang": 5.21, "in_5.21_ang_of_line": {"rings_of_3_4_5_or_7_atoms": {"4": 2}, "atoms_without_their_four_usual_neighbours": {"Zn bonded to 3 O": 1, "Zn bonded to 5 O": 1}}, "shortest_and_longest_bonds_ang": {"Zn–O": [1.88, 2.33]}, "least_and_greatest_bond_angle_deg": [82, 165]}, "at_the_core": {"ang_from_the_core's_middle": 1.0, "side": "the extra half-plane's (compressed)", "clean_site's_Voronoi_volume_percent_over_the_crystal's": -8.4, "clean_site's_neighbours": {"O": 5}, "electron's_potential_energy_at_the_clean_site_over_the_far_atoms'_eV": 0.15, "nearest_atoms": "5 O at 1.99–2.21 Å", "ang_off_its_site": 0.06, "host_atoms_that_moved_over_0.3_bonds": 0, "Lowdin_charge_e": 1.57, "moment_added_to_the_cell_muB": 0.0, "atoms": ["Mg 0.00 0.00 0.00", "O -0.11 -0.19 1.98", "O -1.77 0.44 -0.85", "O 1.87 -0.22 -0.77", "O -0.12 -2.04 -0.56", "O 0.62 2.08 0.41", "Zn 1.77 -2.19 -0.21", "Zn 0.84 2.51 -1.41", "Zn -1.84 0.54 2.40", "Zn 1.82 -0.27 2.48", "O -0.11 -0.18 -3.23", "O 1.69 -2.15 1.76", "Zn -0.07 -2.06 -2.51", "Zn -2.25 2.30 -0.64", "Zn 1.83 -0.27 -2.73", "Zn -3.27 -0.53 -0.01", "Zn -0.08 -2.06 2.69", "Zn -1.85 0.55 -2.81", "O -2.38 2.15 1.34", "Zn -1.32 -3.24 0.38", "Zn -0.68 3.13 1.46", "Zn 3.52 0.40 0.01"]}, "in_the_perfect_crystal": {"nearest_atoms": "4 O at 1.96–1.97 Å", "ang_off_its_site": 0.01, "host_atoms_that_moved_over_0.3_bonds": 0, "Lowdin_charge_e": 1.57, "moment_added_to_the_cell_muB": 0.0, "relaxation_volume_from_the_cell's_pressure_ang3": 0.0, "atoms": ["Mg 0.00 0.00 0.00", "O -1.61 -0.93 -0.61", "O 0.00 1.86 -0.61", "O 1.61 -0.93 -0.61", "O 0.00 0.00 1.97", "Zn 1.63 -0.94 -2.59", "Zn 0.00 1.88 -2.59", "Zn -1.63 -0.94 -2.59", "O 0.00 0.00 -3.21", "Zn 1.61 -0.93 2.62", "Zn 0.00 1.86 2.62", "Zn -1.61 -0.93 2.62", "Zn 1.61 2.81 0.01", "Zn 3.24 -0.01 0.01", "Zn -3.24 -0.01 0.01", "Zn -1.61 2.81 0.01", "Zn -1.62 -2.80 0.01", "Zn 1.62 -2.80 0.01"]}}, "run_times": ["r²SCAN relaxation of the host alone in the dipole's cell, with a search for lower electronic states, in our DFT code (672 atoms): 1,126 s on 32 vCPUs (AMD EPYC).", "a search of a defect's sites and shapes, with the learned potential PET-MAD, 2 runs (672 atoms): 193 to 214 s each on 16 vCPUs (AMD EPYC, Intel Xeon).", "r²SCAN relaxation of the defect in the dipole's cell, with a search for lower electronic states, in our DFT code, 8 runs (672 atoms): 39 to 71 s each on one H100.", "relaxations with a learned potential, and not DFT, 6 runs (672 atoms): 3 to 9 s each on one shared H100.", "HSE06 single point of the defect in the dipole's cell, with a search for lower electronic states, in our DFT code, 2 runs (672 atoms): 88 to 97 s each on one H100.", "HSE06 single point of the host alone in the dipole's cell, with a search for lower electronic states, in our DFT code (672 atoms): 87 s on one H100.", "r²SCAN relaxation of carriers that the clean core traps, in the dipole's cell, with a search for lower electronic states, in our DFT code, 6 runs (672 atoms): 1,038 to 6,710 s each on 32 vCPUs (AMD EPYC, Intel Xeon).", "dielectric-dependent r²SCAN hybrid single point of the defect in the dipole's cell, with a search for lower electronic states, in our DFT code (672 atoms): 112 s on one H100.", "dielectric-dependent r²SCAN hybrid single point of the host alone in the dipole's cell, with a search for lower electronic states, in our DFT code (672 atoms): 110 s on one H100.", "r²SCAN relaxation of the host alone in the perfect supercell, with a search for lower electronic states, in our DFT code (672 atoms): 620 s on 32 vCPUs (AMD EPYC).", "r²SCAN relaxation of the defect in the perfect supercell, with a search for lower electronic states, in our DFT code, 3 runs (672 atoms): 41 to 44 s each on one H100.", "HSE06 single point of the defect in the perfect supercell, with a search for lower electronic states, in our DFT code (672 atoms): 93 s on one H100.", "HSE06 single point of the host alone in the perfect supercell, with a search for lower electronic states, in our DFT code (672 atoms): 86 s on one H200.", "dielectric-dependent r²SCAN hybrid single point of the defect in the perfect supercell, with a search for lower electronic states, in our DFT code (672 atoms): 118 s on one H100.", "dielectric-dependent r²SCAN hybrid single point of the host alone in the perfect supercell, with a search for lower electronic states, in our DFT code (672 atoms): 106 s on one H200."]}